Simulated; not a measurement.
{"formula": "GdTaO4", "space_group": "C2/c", "property": "Raman spectrum", "method": {"name": "harmonic modes at Γ, from force constants by displacements in r²SCAN, and Raman tensors by perturbation theory in PBEsol, with Placzek's formula for a powder's areas at 532 nm and 300 K, off resonance", "program": "The DFT code, with our own scripts for the modes, their symmetries and their areas", "known_error": "In our tests on 11 magnets with a gap, ten of them with a U, half of 62 measured Raman lines were met within 1.2%, and nine in ten within 3.8%."}, "notes": ["Strongest means of largest area. Widths aren't calculated, and a narrow line may stand taller.", "At third order the DFT code takes a magnet only in a GGA without a U, whose gap is usually far too narrow, and the response may then be several times too large. So the lines' areas, the permittivity and any longitudinal frequency are unsettled, and nothing that rests on them counts as a value.", "Scattering by magnons is left out.", "The values leave out spin–orbit coupling.", "The remaining notes are on the crystal's structure and ground state.", "In a wide-gap oxide of Ti, V, Nb, Ta, Mo or W, the gap in r²SCAN is typically 0 to 15% below the measured edge of absorption, by our tests.", "r²SCAN can choose the wrong magnetic order, or give one to a crystal that really has none."], "caution": "Some of these results are doubtful; see the notes after them.", "values": {"lines_allowed_by_symmetry": 18, "strongest_line_cm-1": null, "strongest_line_percent_of_area": null, "strongest_line_efficiency_1e-9_per_cm_per_sr": null, "total_efficiency_1e-9_per_cm_per_sr": null, "lines": [{"frequency_cm-1": 105, "symmetry": "Ag", "area_percent_of_strongest": null, "kinetic_energy_and_motion": "Ta 57%, Gd 33%"}, {"frequency_cm-1": 178, "symmetry": "Ag", "area_percent_of_strongest": null, "kinetic_energy_and_motion": "Gd 65%, Ta 25%"}, {"frequency_cm-1": 232, "symmetry": "Ag", "area_percent_of_strongest": null, "kinetic_energy_and_motion": "O 98%; turns TaO₄ groups"}, {"frequency_cm-1": 321, "symmetry": "Ag", "area_percent_of_strongest": null, "kinetic_energy_and_motion": "O 92%; bends TaO₄ groups"}, {"frequency_cm-1": 342, "symmetry": "Ag", "area_percent_of_strongest": null, "kinetic_energy_and_motion": "O 99%; bends TaO₄ groups"}, {"frequency_cm-1": 436, "symmetry": "Bg", "area_percent_of_strongest": null, "kinetic_energy_and_motion": "O 99%; bends TaO₄ groups"}, {"frequency_cm-1": 471, "symmetry": "Ag", "area_percent_of_strongest": null, "kinetic_energy_and_motion": "O 99%; bends TaO₄ groups"}, {"frequency_cm-1": 650, "symmetry": "Bg", "area_percent_of_strongest": null, "kinetic_energy_and_motion": "O 96%; stretches Ta–O antisymmetrically"}, {"frequency_cm-1": 689, "symmetry": "Bg", "area_percent_of_strongest": null, "kinetic_energy_and_motion": "O 93%; stretches Ta–O antisymmetrically"}, {"frequency_cm-1": 815, "symmetry": "Ag", "area_percent_of_strongest": null, "kinetic_energy_and_motion": "O 98%; stretches Ta–O"}], "other_lines_cm-1": [106, 126, 168, 189, 316, 359, 415, 657], "optical_modes_by_where_symmetry_allows_them": {"Raman": "8Ag + 10Bg", "infrared": "7Au + 8Bu"}, "mean_electronic_permittivity_in_PBEsol": null}, "structure": {"cell": {"a": 7.052, "b": 11.092, "c": 5.087, "beta": 130.34}, "sites": [["Gd", "4e", 0, 0.1317, 0.25], ["Ta", "4e", 0, 0.6006, 0.25], ["O", "8f", 0.1547, 0.2917, 0.6607], ["O", "8f", 0.2394, 0.4685, 0.2075]], "relaxed_in": "r²SCAN", "starting_structure": "a calculated one from the Materials Project"}, "ground_state": {"method": "r²SCAN", "program": "dft", "energy_above_hull_meV_per_atom": 0, "magnetic_order": "antiferromagnetic"}, "notes_on_the_results": {"notes": ["Of the 18 lines, 10 are described in full.", "By the unsettled areas, the line of largest area, at 815 cm⁻¹ and of symmetry Ag, has an efficiency of 308 × 10⁻⁹ per cm and steradian, and 24% of the area of all the lines. Together, they have 1279 in the same unit.", "A separate calculation of its harmonic spectrum, by frozen waves, found no imaginary mode at its own wavevectors."]}, "run_times": {"this_property": ["r²SCAN finite-difference Γ-point phonons with their ground state (12 atoms, 60 k-points, spin-polarised): 6.2 min on 16 vCPUs (AMD EPYC).", "PBEsol single point, 2 runs (12 atoms, 60 k-points, spin-polarised): 10 s each on 4 vCPUs (AMD EPYC).", "PBEsol single point (12 atoms, 288 k-points, spin-polarised): 28 s on 16 vCPUs (AMD EPYC).", "PBEsol DFPT Raman tensors and χ⁽²⁾ with their ground state (12 atoms, 3×3×3 k-mesh, 4×4×4 k-mesh for the field's response in a reduced basis, spin-polarised): 3.1 min on 16 vCPUs (AMD EPYC).", "PBEsol single point with band energies, 2 runs (12 atoms, 288 k-points, spin-polarised): 26 s (bands at 111 k-points) and 36 s (bands at 25 k-points) on 16 vCPUs (AMD EPYC).", "Together these used 2.9 vCPU-hours."]}}